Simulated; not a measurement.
{"material": "amorphous Fe₇₆Hf₁₆Cr₈", "nominal_atomic_percent": {"Cr": 8.0, "Fe": 76.0, "Hf": 16.0}, "how_its_cells_were_made": "The learned potential PET-OMat-S 1.0 cooled 4 melts of about 100 atoms (starting temperature 1700 to 1900 K) at 14 to 15 K/ps, with its pressure corrected to DFT's, to 45% of their starting temperature, and then to 300 K in a few ps. VASP, in r²SCAN at one k-point, with collinear spin from a ferromagnetic start, then relaxed each glass's atoms and volume at 0 K. So fast a quench leaves more disorder than a real glass has, and the composition may really crystallise or unmix.", "cell": "Number 3 of 4. One cell's values scatter about the glass's.", "atoms_in_the_cell": {"Cr": 8, "Fe": 76, "Hf": 16}, "structure": {"method": "A learned potential's quench, relaxed in r²SCAN by VASP.", "cubic_cell_side_angstrom": 11.061, "positions_angstrom": {"Cr": [[4.87, 7.5, 7.51], [7.55, 0.46, 7.31], [9.91, 10.45, 2.66], [1.82, 9.2, 5.05], [4.78, 5.88, 0.37], [5.56, 1.25, 9.05], [6.14, 7.99, 10.15], [9.65, 2.95, 8.06]], "Fe": [[6.74, 4.32, 1.37], [0.76, 4.89, 5.2], [5.37, 8.7, 3.61], [8.82, 5.18, 9.06], [3.79, 6.49, 2.57], [8.16, 1.24, 9.5], [0.33, 0.58, 0.93], [10.82, 3.04, 1.03], [6.42, 2.63, 3.39], [2.09, 1.82, 1.73], [9.01, 10.49, 5.46], [7.36, 10.08, 9.75], [8.65, 7.68, 10.66], [0.67, 9.03, 1.67], [3.19, 0.3, 4.8], [7.95, 0.69, 2.98], [0.19, 0.31, 5.04], [1.97, 6.46, 9.38], [5.61, 9.78, 8.14], [9.51, 8.07, 1.91], [7.16, 5.86, 10.5], [0.05, 9.47, 6.86], [5.15, 10.34, 10.7], [9.06, 1.02, 0.85], [6.59, 5.42, 7.86], [6.1, 2.06, 6.33], [10.19, 4.14, 3.69], [4.11, 3.55, 10.41], [0.09, 7.25, 0.12], [1.27, 4.01, 2.75], [3.39, 10.4, 8.85], [3.51, 7.19, 5.03], [4.54, 5.18, 6.25], [4.24, 9.41, 5.94], [7.47, 3.18, 7.84], [9.01, 9.57, 8.06], [10.43, 1.64, 10.0], [10.2, 0.64, 7.38], [2.37, 4.14, 8.88], [1.61, 2.37, 10.56], [6.39, 3.73, 9.87], [9.18, 8.01, 6.1], [3.89, 1.36, 0.06], [3.0, 8.85, 2.95], [8.6, 2.95, 2.22], [1.96, 2.2, 4.04], [9.34, 6.67, 3.93], [8.0, 8.89, 3.91], [3.79, 8.16, 9.81], [8.63, 3.35, 10.71], [1.9, 0.15, 6.88], [0.01, 2.65, 5.85], [2.39, 5.98, 6.97], [4.71, 8.48, 1.2], [4.47, 2.56, 4.68], [10.59, 8.84, 4.25], [7.71, 7.53, 8.14], [2.44, 7.55, 0.75], [0.44, 7.14, 5.91], [2.34, 8.47, 7.51], [1.36, 8.71, 9.73], [10.99, 4.3, 9.89], [10.69, 1.75, 3.12], [4.86, 3.46, 7.88], [4.33, 0.69, 6.89], [1.52, 10.86, 3.03], [3.1, 1.74, 8.77], [3.0, 4.85, 4.33], [1.05, 0.03, 9.14], [7.02, 9.19, 6.36], [6.56, 4.14, 5.68], [0.37, 4.68, 7.56], [7.85, 4.77, 3.66], [0.86, 2.29, 8.23], [4.35, 5.67, 9.03], [5.39, 5.05, 3.77]], "Hf": [[8.57, 2.25, 5.08], [0.99, 6.73, 3.11], [2.6, 3.04, 6.43], [2.55, 10.26, 0.4], [6.18, 0.03, 4.8], [4.1, 3.46, 2.12], [10.55, 7.19, 8.46], [9.54, 5.4, 1.24], [7.26, 9.78, 1.36], [6.95, 6.91, 2.13], [6.53, 1.72, 0.69], [6.66, 6.84, 5.28], [4.46, 0.27, 2.42], [10.04, 9.87, 10.59], [1.89, 4.98, 0.51], [9.13, 5.2, 6.23]]}}, "density": {"method": "The volume that VASP's r²SCAN gave after the learned potential's quench.", "known_error": "Against 31 measured amorphous metals it was 3% high on average, and its root-mean-square error in a change was 9%.", "g_per_cm3": 9.22}}